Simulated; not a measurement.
{"formula": "Na2ZnCoF6", "space_group": "P2_1/c", "property": "relaxed structure and formation energy", "method": {"name": "r²SCAN+U (U = 2.3 eV on Co)", "program": "dft", "known_error": "On oxides and halides with a U in our tests, it missed measured formation enthalpies by 0.03 eV per atom and volumes by 1% on average. Its competing phases and elements may have used any of our builds. Put on one zero, their energies agreed within 0.13 meV per atom in nine of ten, but about one magnetic run in fifty ended in another state."}, "notes": ["A learned potential took the relaxation's first steps, and DFT finished it. No distortion of lower symmetry was looked for, except any that an order of spins or orbitals brings, so the crystal may be unstable against one.", "The hull is built from a list of measured and predicted phases of these elements, in the same method. Most of those were relaxed by a learned potential and then loosely by DFT, which in a few left the potential's cell as it was.", "The energies of the metals with a U, and of O₂, F₂ and Cl₂, each have a shift that is fitted to measured formation enthalpies.", "In our tests on fluorides of Cr and Co, the method favoured the metal's higher valence by about 0.2 eV per metal atom, which bears on the energy above the hull.", "A label such as F1 counts that element's sites, in the structure's order.", "The formation energy is relative to bcc Na, hcp Zn, Co's fitted energy and F₂'s fitted energy.", "Our list of phases has no other structure of this formula, so none was compared.", "Its gap is called direct or indirect in the zone of the magnetic cell, which is twice as large as the crystal's primitive cell and folds its bands.", "In our tests on five chlorides and bromides, the gap in r²SCAN with a U was up to 1.5 eV too narrow. We have tested no fluoride, whose gap may be several eV too narrow.", "r²SCAN+U can choose the wrong magnetic order, or give one to a crystal that really has none."], "caution": "Some of these results are doubtful; see the notes after them.", "structure": {"cell": {"a": 5.377, "b": 5.597, "c": 9.4, "beta": 124.73}, "sites": [["Na", "4e", 0.2314, 0.0618, 0.7502], ["Zn", "2a", 0, 0, 0], ["Co", "2d", 0.5, 0, 0.5], ["F", "4e", 0.1351, 0.2008, 0.4402], ["F", "4e", 0.246, 0.6997, 0.4434], ["F", "4e", 0.3601, 0.0428, 0.2489]], "relaxed_in": "r²SCAN+U (U = 2.3 eV on Co)", "before_relaxation": {"source": "a calculated one from the Alexandria database", "space_group": "P2_1/c", "cell": {"a": 5.478, "b": 5.681, "c": 9.586, "beta": 124.85}, "sites": [["Na", "4e", 0.2339, 0.0581, 0.7505], ["Zn", "2a", 0, 0, 0], ["Co", "2d", 0.5, 0, 0.5], ["F", "4e", 0.1393, 0.1999, 0.4425], ["F", "4e", 0.2481, 0.7005, 0.4447], ["F", "4e", 0.3582, 0.0411, 0.2502]]}}, "values": {"formation_energy_eV_per_atom": -2.705, "energy_above_hull_meV_per_atom": 1, "band_gap_eV": 4.0, "gap_is_direct": true, "least_direct_gap_eV": 4.0, "density_g_per_cm3": 4.06, "volume_Å3_per_atom": 11.63, "magnetic_order": "antiferromagnetic", "kind_of_order_is_decided_in_this_method": true, "net_moment_μB_per_formula_unit": 0.0, "dimensions_of_bonding": 3, "is_polar": false, "nearest_neighbours_Å": {"Zn–F": 2.02, "Co–F": 2.04, "Na–F": 2.27}, "neighbours": {"Na": "8 F at 2.27 to 2.77 Å [1 more F at 3.24 Å]", "Zn": "6 F (2 at 2.02 and 4 at 2.03 Å) [ZnF₆ octahedron]", "Co": "6 F at 2.04 Å [CoF₆ octahedron]", "F1": "1 Zn at 2.03 Å, 1 Co at 2.04 Å and 3 Na (1 at 2.29, 1 at 2.51 and 1 at 2.77 Å)", "F2": "1 Zn at 2.02 Å, 1 Co at 2.04 Å (Zn–F–Co 146°) and 3 Na (1 at 2.30, 1 at 2.52 and 1 at 2.75 Å)", "F3": "1 Zn at 2.03 Å, 1 Co at 2.04 Å and 2 Na at 2.27 and 2.32 Å"}, "shortest_distances_of_other_pairs_Å": {"Na–Co": 3.12, "Na–Zn": 3.12, "Na–Na": 3.74, "Zn–Co": 3.86}, "lowest_mixture_of_other_formulas": [{"formula": "NaCoF3", "space_group": "Pnma", "share_of_atoms": 0.5, "formation_energy_eV_per_atom": -2.63, "structure_is_from": "the Materials Project"}, {"formula": "NaZnF3", "space_group": "Pnma", "share_of_atoms": 0.5, "formation_energy_eV_per_atom": -2.783, "structure_is_from": "the Materials Project"}], "energy_above_that_mixture_meV_per_atom": 1}, "notes_on_the_results": {"notes": ["The lowest orders that were compared lie within 1 meV per magnetic atom of each other, so in this method the crystal would order only below about 10 K, if at all, unless other pairs of spins couple more strongly.", "Through its 8 F, Na shares faces with 1 Zn and 1 Co, edges with 4 Na, 2 Zn and 2 Co, and corners with 6 Na, 1 Zn and 1 Co. Through its 6 F, Zn shares faces with 2 Na, edges with 4 Na, and corners with 2 Na and 6 Co. Through its 6 F, Co shares faces with 2 Na, edges with 4 Na, and corners with 2 Na and 6 Zn.", "Occupations of the d shells' natural orbitals, out of 1 for each spin, with U = 2.3 eV on Co: Co, majority 1.00 × 5 and minority 1.00 × 2, 0.09 × 2, 0.03.", "The electrons with a U may settle in several states, and this is the lowest that a search found in this cell."]}, "run_times": {"relaxation_and_ground_state": ["The learned potential PET-OMat, first guess at the structure, which DFT may not use (20 atoms): 5 s on 4 vCPUs (AMD EPYC).", "r²SCAN+U single point, 8 runs (20 atoms): from 11 s (36 k-points, light settings) to 34 s (36 k-points, spin-polarised) on 4 vCPUs (Intel Xeon), summing to 2.9 min.", "r²SCAN+U single point, 12 runs (spin-polarised): from 8 s (40 atoms, 18 k-points, light settings) to 57 s (40 atoms, 96 k-points) on 16 vCPUs (Intel Xeon), summing to 3.7 min.", "r²SCAN+U search for the lowest filling of the orbitals (20 atoms, 12 k-points, spin-polarised, light settings): 3.1 min on 4 vCPUs (Intel Xeon).", "r²SCAN+U search for the lowest filling of the orbitals (40 atoms, 8 k-points, spin-polarised, light settings): 14 s on 16 vCPUs (Intel Xeon).", "r²SCAN+U relaxation (20 atoms, 36 k-points, spin-polarised, 5 steps): 13 s on 16 vCPUs (Intel Xeon).", "r²SCAN+U single point with band energies, 2 runs (40 atoms, 96 k-points, spin-polarised): 72 s (bands at 14 k-points) and 79 s (bands at 68 k-points) on 16 vCPUs (Intel Xeon).", "Together these used 2.2 vCPU-hours."]}}